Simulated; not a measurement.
{"formula": "HfS2", "space_group": "Fd-3m", "property": "point defect", "of": {"defect": "Al on Hf's site"}, "method": {"name": "r²SCAN supercell at one k-point, searched from several starting structures in PBEsol, corrected for its size, and set against HSE06's band edges", "program": "VASP 6.6.1, with our DFT code for the band edges and the permittivity, and pydefect 0.10.1 for the correction", "known_error": "Twenty-four acceptors' levels were 0.26 eV from measured ones on average, and mostly too deep; formation energies were 0.5 eV off for Schottky and Frenkel pairs, nearly all in halides, and a like calculation of neutral oxygen vacancies was 0.8 eV off."}, "notes": ["Charges from +1 to −1 were calculated, in a supercell of 48 atoms whose images lie 10.4 Å apart. There, at one mean-value k-point, away from Γ, VASP relaxed eight defect structures with PBEsol, and then, with r²SCAN, the best at each charge that the defect held. A relaxation stops, often at its first step in the second functional, once it is predicted to gain under 4 meV more in the first or 8 meV in the second, and that gain is counted. One that runs out of steps may have up to 50 meV left. The size correction (after Kumagai and Oba) uses a static permittivity of 34.", "This Al has no valence electron left to give once the defect's charge is −1, so at +1 the further holes are on the host's atoms. Only the nearest neighbours are listed, so longer bonds may be left out."], "caution": "Some of these results are doubtful; see the notes after them.", "values": {"host_band_gap_eV": 1.43, "stable_charges": [1, -1], "transition_levels": [{"charges": "+1/-1", "above_valence_band_eV": 0.31, "below_conduction_band_eV": 1.12}], "formation_energy_with_fermi_level_at_valence_band_top_eV": {"+1": 1.1, "-1": 1.73}, "formation_energy_with_fermi_level_in_mid_gap_eV": 1.01, "growth_for_these_energies": {"favours_the_defect": "most", "chemical_potentials_from_elements_at_0_K_eV": {"Al": -2.96, "Hf": -5.18}, "in_equilibrium_with": ["solid HfS₃ from the Materials Project", "solid Al₂S₃ from the Materials Project"]}}, "structure": {"origin_choice": 2, "cell": {"a": 10.359}, "sites": [["Hf", "16c", 0, 0, 0], ["S", "32e", 0.246, 0.246, 0.246]], "relaxed_in": "r²SCAN", "starting_structure": "a calculated one from the Alexandria database"}, "ground_state": {"method": "r²SCAN", "program": "our DFT code", "energy_above_hull_meV_per_atom": 9, "magnetic_order": "none"}, "notes_on_the_results": {"notes": ["Aligned by the mean electrostatic potential, HSE06's valence-band top lies 0.30 eV below r²SCAN's, and its conduction-band bottom 0.16 eV above r²SCAN's, whose gap is 0.98 eV with the supercell's settings. These values leave out spin–orbit coupling, which narrows the ground state's gap by 0.05 eV. Unless it is said below, a deep level stays put while those edges move, so its depth changes by that edge's shift.", "The level (+1/−1) takes more than one electron at once (negative U), and there the charge 0 lies 0.13 eV higher with its hole self-trapped (and its self-interaction taken out).", "At a charge of −1, it has 6 S at 2.46 to 2.50 Å, where Hf had 6 S at 2.55 Å. At a charge of +1, it has 6 S at 2.29 to 2.51 Å, where Hf had 6 S at 2.55 Å, and lies 0.5 Å off the site, and two S have formed a bond of 2.17 Å.", "The following capture's numbers are only for information, and aren't settled, since one of its two states is never stable. At a charge of 0 the defect can capture an electron from the conduction-band bottom, which frees 1.25 eV. The atoms then move, by 4.2 amu^½ Å in mass-weighted distance, and give 0.84 eV to phonons, so the emission peaks at 0.41 eV. Of that relaxation, 0.21 eV is the correction for the cell's size, mostly for the ions' polarisation beyond it. The motion and its forces are only those within the cell. By the forces that set off that motion, the phonons' mean energy is 28 meV, and so the Huang–Rhys factor is 31. That makes the band 0.36 eV wide at half its height in the cold, and 0.51 eV at 300 K. The two states' parabolas cross 0.05 eV up, which is the classical barrier to capture without light. Any error in HSE06's gap passes into these energies. This capture is at the level (0/−1), 0.18 eV above the valence-band top and 1.25 eV below the conduction-band bottom. That isn't among the levels above, since the state at a charge of 0 misses being stable by 0.13 eV where it comes nearest. In that state the hole traps itself. It is shared by two S, which close from 3.46 to 3.03 Å and hold 36% and 34% of its orbital.", "With the Fermi level at the valence-band top, the formation energy is 1.54 eV at a charge of 0. By these runs that charge is never stable.", "The remaining notes are on the crystal's structure and ground state.", "The crystal lies 9 meV per atom above another structure of this formula, one from the Materials Project in space group P-3m1.", "At its size, the gap in r²SCAN is typically 20 to 40% too narrow, by our tests, and can be under half the real one."]}, "run_times": {"this_property": ["Our DFT code, HSE06 single point (12 atoms, 4×4×4 k-mesh): 33 s on 16 vCPUs (AMD EPYC).", "Our DFT code, r²SCAN single point with band energies (12 atoms, 4×4×4 k-mesh, bands at 4 k-points): 11 s on 4 vCPUs (AMD EPYC).", "Our DFT code, r²SCAN DFPT Γ-point phonons, permittivity and Born charges with their ground state (12 atoms, 5×5×5 k-mesh, further k-points of its own for the field's response): 56 s on 16 vCPUs (AMD EPYC).", "pydefect, finite-size charge corrections, 12 runs: 2 to 4 s each on 4 vCPUs (AMD EPYC), summing to 34 s.", "Its runs, timed or not, include those on the perfect crystal, and any on an element, but not those behind its hull of competing phases."]}}